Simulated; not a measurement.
{"formula": "KBiZn4O7", "space_group": "P6_3mc", "property": "orbital make-up of the electronic states", "method": {"name": "r²SCAN, with Löwdin's projections of the states", "program": "our DFT code", "known_error": "In our tests on 61 crystals, our DFT code and VASP agreed within 0.05 eV on a centre and 1 point on a share nine times in ten, but another choice of orbitals often changes a share by 10 to 60% of itself, and typically moves a centre by 0.1 eV, or by 0.3 for an early metal's d and 0.7 for a metal's p."}, "notes": ["Our DFT code projects the states on free atoms' orbitals, made orthogonal by Löwdin's method, and our own script averages over energy, so counts and shares are approximate.", "A shell's centre is the mean energy of the middle 80% of its filled states, over all its element's atoms, and its marks are the means around their 10% and 90% points. Its count includes its share of the bonds, so a formally empty shell has one too.", "What a shell has below the lowest energy that is counted, as in the 2s bands of N, O and F, is left out, so its count can be short.", "In our tests against measurement (in arXiv:1505.05245 and arXiv:2007.11150), r²SCAN put the d states of Zn and Cd 1.6 to 3.2 eV too high.", "Energies are from the valence-band top, and states are counted down to −12 eV, or −17 for K 3p, Bi 6s and Zn 3d. A shell may have gaps between its marks, so its centre is a mean and needn't be a level. Weight in a distant band can pull a mark far out, and the centre too.", "The shares of the highest filled and the lowest empty state are means over any states that are degenerate with them. Those within 0.3 eV can differ, since a flatter band nearby can outweigh that state.", "These states are calculated without spin–orbit coupling, which would split Bi 6p.", "The remaining notes are on the crystal's structure and ground state.", "The gap of an oxide of Zn, Cd, In or tetravalent Sn in r²SCAN is often half the real one."], "caution": "Some of these results are doubtful; see the notes after them.", "values": {"filled_shells": {"K 3p": {"electrons_per_atom": 6.0, "centre_eV": -12.0, "lower_mark_eV": -12.0, "upper_mark_eV": -12.0}, "Bi 6s": {"electrons_per_atom": 1.0, "centre_eV": -9.14, "lower_mark_eV": -9.4, "upper_mark_eV": -5.7}, "Bi 6p": {"electrons_per_atom": 1.1, "centre_eV": -4.32, "lower_mark_eV": -5.9, "upper_mark_eV": -1.9}, "Zn 3d": {"electrons_per_atom": 9.9, "centre_eV": -4.37, "lower_mark_eV": -5.5, "upper_mark_eV": -1.9}, "O 2p": {"electrons_per_atom": 5.2, "centre_eV": -2.44, "lower_mark_eV": -5.5, "upper_mark_eV": -0.5}}, "shares_within_0.3_eV_of_the_valence_band_top_percent": {"O 2p": 78, "Zn 3d": 20, "the rest": 2}, "shares_within_0.3_eV_of_the_conduction_band_bottom_percent": {"O 2p": 34, "Bi 6s": 18, "Zn 3d": 3, "the rest": 45}, "shares_of_the_highest_filled_state_percent": {"O 2p": 77, "Zn 3d": 21, "the rest": 1}, "shares_of_the_lowest_empty_state_percent": {"O 2p": 24, "Bi 6s": 20, "Zn 3d": 1, "the rest": 55}}, "structure": {"cell": {"a": 6.246, "c": 10.159}, "sites": [["K", "2b", "1/3", "2/3", 0], ["Bi", "2b", "1/3", "2/3", 0.3742], ["Zn", "2a", 0, 0, 0.4322], ["Zn", "6c", 0.1706, 0.8294, 0.6863], ["O", "2a", 0, 0, 0.241], ["O", "6c", 0.1719, 0.8281, 0.4947], ["O", "6c", 0.4946, 0.5054, 0.2546]], "relaxed_in": "r²SCAN", "starting_structure": "a guess, made by putting other elements into another crystal's structure, and relaxing or resizing it with learned potentials"}, "ground_state": {"method": "r²SCAN", "program": "our DFT code", "energy_above_hull_meV_per_atom": 0, "magnetic_order": "none"}, "notes_on_the_results": {"notes": ["The highest energy at which K 3p holds most of the states is −11.95 eV, and the next band begins 2.45 eV above that.", "At the conduction-band bottom the band is so light that few k-points lie near it, so the shares within 0.3 eV of it may be off by 10 points.", "The rest of the states lies in shells that aren't named, such as most elements' outer s, or in no orbital, as between the atoms. At the conduction-band bottom it is so large that the named shells are a poor description. Most metals' empty p shells aren't projected on, so their neighbours' counts and shares take in part of that weight."]}, "run_times": {"this_property": ["Our DFT code, r²SCAN single point with density of states (26 atoms, 108 k-points, 600-point k-mesh for the density of states): 50 s on 16 vCPUs (Intel Xeon)."]}}